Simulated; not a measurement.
{"formula": "BaWO4", "space_group": "I4_1/a", "property": "how the gap and the moments change with volume and pressure", "method": {"name": "a calculation under pressure, starting from the crystal as relaxed in revPBE", "program": "our DFT code", "run_in": "revPBE", "as_run": ["Our DFT code calculated the response to pressure, in revPBE."], "in_general": "The crystal is held at 2% less and more volume, or 1% if its gap is narrow, with its shape and atoms relaxed, in the ground state's own method and magnetic order. The gap is that method's own, and not a hybrid's. No slope counts where the two sides differ widely, as when another band edge or spin state takes over. Our DFT code or VASP gives each cell's forces, stress, moments and levels. Our DFT code relaxes the atoms, and our own scripts do so for VASP, whose stress they correct for its cutoff. They also choose the cells and take differences."}, "structure": {"origin_choice": 2, "cell": {"a": 5.751, "c": 13.098}, "sites": [["Ba", "4a", 0, 0.25, 0.125], ["W", "4b", 0, 0.25, 0.625], ["O", "16f", 0.1168, 0.0175, 0.7015]], "relaxed_in": "revPBE", "starting_structure": "a calculated one from the Materials Project"}, "values": {"gap's_slope_with_the_logarithm_of_the_volume_in_eV": -0.19, "gap's_slope_with_pressure_in_meV_per_GPa": 4.0, "least_direct_gap's_slope_with_the_logarithm_of_the_volume_in_eV": -0.22, "growth_of_the_moments_for_1%_more_volume_in_%": null, "bulk_modulus_under_hydrostatic_pressure_in_GPa": 48}, "notes_on_the_results": {"notes": ["Our DFT code calculated the response to pressure, in revPBE.", "Under pressure: with 2% less and more volume (steps of 0.02 in ln V), and the shape and atoms relaxed, the pressure changes by +1.00 and −0.90 GPa, which is a bulk modulus of 47.6 GPa. Each 1% of volume changes a by 0.29% and c by 0.42%.", "The revPBE gap changes by +3 meV when squeezed and by −5 meV when stretched, so dE/d ln V is −0.19 eV and dE/dP is 4.0 meV per GPa.", "The least direct gap changes by +4 meV when squeezed and by −5 meV when stretched, so its dE/d ln V is −0.22 eV and its dE/dP is 4.7 meV per GPa."]}, "run_times": {"this_calculation": ["Our DFT code, revPBE relaxation in a fixed cell, 5 runs (12 atoms, 200 k-points): from 2 s (1 step) to 17 s (6 steps) on 16 vCPUs, summing to 39 s.", "Our DFT code, revPBE single point with band energies, 3 runs (12 atoms, 4×4×4 k-mesh, bands at 37 k-points): 13 to 14 s each on 4 vCPUs (Intel Xeon), summing to 40 s.", "Together these used 13 vCPU-minutes."]}}